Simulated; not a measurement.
{"formula": "Hf5TaRh4", "space_group": "P4/mmm", "property": "optical response and colour of a metal", "method": {"name": "r²SCAN", "program": "dft", "known_error": "In our tests on 21 metals, its reflectance near 633 nm missed the measured one by 4 percentage points in the median, but by 19 to 28 in copper, TiN and AuAl₂, and in an earlier test by 38 in VN."}, "notes": ["The spectrum is that of independent particles, without local fields or spin–orbit coupling. The free electrons' damping isn't calculated, but taken as 0.1 eV. The transitions between bands are smeared by 0.1 eV, and their lifetimes, which would smooth peaks and dips, are left out.", "A reflectance is a flat surface's at normal incidence, and the colour is that of its mirror reflection in daylight. They and ε are means over polarisations. The film is free-standing and has that mean ε, and the sunlight is AM1.5G. The sphere is far smaller than the wavelength, and a value for a range is a mean over photon energy. The dip is the lowest clear local minimum from 390 to 750 nm, and its place is only rough.", "The lowest plasmon is taken as the first energy at which ε₁ rises through zero with an ε₂ under 2, or under 5 if that zero is sharp. The strongest peak of energy loss can lie far higher. Over 8 eV ε₁ often grazes zero, so the plasmon can be many eV wide, and another zero could have counted. Its energy hasn't been tested against measurement."], "structure": {"cell": {"a": 3.295, "c": 16.325}, "sites": [["Hf", "1a", 0, 0, 0], ["Hf", "2g", 0, 0, 0.1942], ["Hf", "2g", 0, 0, 0.3901], ["Ta", "1d", 0.5, 0.5, 0.5], ["Rh", "2h", 0.5, 0.5, 0.0962], ["Rh", "2h", 0.5, 0.5, 0.2866]], "relaxed_in": "r²SCAN", "starting_structure": "a calculated one from the Alexandria database"}, "values": {"unscreened_plasma_energy_of_free_electrons_eV": 4.77, "least_unscreened_plasma_energy_over_polarisations_eV": 2.22, "polarisation_of_plasmon_and_onset": "across c", "lowest_plasmon_eV": 12.75, "interband_onset_eV": null, "reflectance_percent": {"450 nm": 38, "550 nm": 48, "633 nm": 59, "650 nm": 61}, "permittivity_at_633_nm": {"ε1": -5.3, "ε2": 13}, "dip_in_reflectance": {"wavelength_nm": 430, "reflectance_percent": 37}, "interband_ε2": {"0.5 eV": 78, "0.75 eV": 57, "1 eV": 35, "1.25 eV": 30, "1.5 eV": 21, "2 eV": 13, "3 eV": 10, "5 eV": 12}, "plasmonic_quality_−ε1/ε2_at_633_nm": 0.4, "colour_CIELAB": {"L*": 76, "a*": 6, "b*": 12, "C*": 13}, "sunlight_absorbed_by_an_opaque_piece_percent": 38, "daylight_through_a_10_nm_film_percent": 36, "width_of_hyperbolic_range_eV": 0.0, "absorption_of_a_small_sphere_in_water_um2_per_um3": {"400 to 700 nm": 20, "700 to 1350 nm": 4.7}, "mean_interband_ε2_from_800_to_2500_nm": 42}, "ground_state": {"method": "r²SCAN", "program": "dft", "energy_above_hull_meV_per_atom": 46, "magnetic_order": "none"}, "notes_on_the_results": {"notes": ["The free electrons' plasma energy is 4.77 eV (5.6 across c and 2.2 along c). The plasmon is given for light polarised across c, where the crystal conducts best. That polarisation's ε₁ first rises through zero at 2.39 eV, but with an ε₂ of 8.6 that is too damped to count as a plasmon. The lowest zero that is sharp, or has little loss, is the plasmon at 12.75 eV.", "Up to 8 eV, the mean ε₂ of the transitions between bands has a local peak of 16 at 4.5 eV. For light polarised across c, the ε₂ of the transitions between bands is already over 1 at 0.3 eV, the lowest energy that is looked at, so no onset is given. A clear window, in which it stays under 1 just above the plasmon, is looked for only where the plasmon lies under 5 eV.", "At 633 nm, by axis, ε is −8.1 + 11i across c and 0.33 + 18i along c. Depending on the polarisation, it reflects 63% across c and 52% along c, a contrast of 11 points.", "Between 0.5 and 5 eV, a small sphere of it in water absorbs with its most prominent peak at 2.28 eV, where its cross-section for each volume is 23 μm² per μm³ and ε is −1.8 + 8.4i for the polarisation that absorbs most. By 5 eV that cross-section has risen further, to 42. The sphere's plasmon needs ε₁ near −3.5 and a small ε₂.", "From 4.48 eV to 4.69 eV, ε₁ is negative for one polarisation and positive for another, and that is the widest of several such stretches. But to count as hyperbolic it has to be larger in size than ε₂ in both, and no such range is 0.05 eV wide. Within that stretch it comes nearest at 4.56 eV, where ε is 1.9 + 15i across c and −2.3 + 17i along c."]}, "run_times": {"this_property": ["r²SCAN single point with independent-particle optics (10 atoms, 507 k-points, 214 bands, k·p interpolation between the k-points): 3.8 min on 4 vCPUs (Intel Xeon)."]}}